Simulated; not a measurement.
{"formula": "Rb2AgRhBr6", "space_group": "P-3m1", "property": "spin–orbit splittings at the band edges", "method": {"name": "r²SCAN with spin–orbit coupling", "program": "dft", "known_error": "In our tests on 11 semiconductors with no atom heavier than tellurium, r²SCAN's split-off energies were typically 5% under the measured ones (in Carrier and Wei, arXiv:cond-mat/0403409), while its gaps are usually too narrow, and its spin splittings have had only one test against measurement (Sakano et al., arXiv:1205.3005)."}, "notes": ["The bands, and so the gap, were made self-consistent with spin–orbit coupling, with no atom moved.", "The crystal has an inversion, which with time reversal keeps every level twofold, so no band's spins are split.", "The remaining notes are on the crystal's structure and ground state.", "r²SCAN+rVV10 puts Cu's and Ag's filled d levels too high, so such a compound's gap is typically 1 to 2 eV too narrow, and can close."], "structure": {"cell": {"a": 7.283, "c": 6.659}, "sites": [["Rb", "2d", "1/3", "2/3", 0.28], ["Ag", "1a", 0, 0, 0], ["Rh", "1b", 0, 0, 0.5], ["Br", "6i", 0.1643, 0.8357, 0.714]], "relaxed_in": "r²SCAN+rVV10", "starting_structure": "a calculated one, made by putting other elements into a structure from the Materials Project or the Crystallography Open Database and relaxing it with the learned potential PET-OMat"}, "values": {"r²SCAN_gap_without_the_coupling_eV": 1.21, "r²SCAN_gap_with_the_coupling_eV": 1.2, "valence_top_at": "M", "conduction_bottom_at": "L", "valence_spin_splitting_meV": 0, "valence_spin_splitting_coefficient_α_eV_Å": 0, "conduction_spin_splitting_meV": 0, "conduction_spin_splitting_coefficient_α_eV_Å": 0}, "ground_state": {"method": "r²SCAN+rVV10", "program": "dft", "energy_above_hull_meV_per_atom": 19, "magnetic_order": "none"}, "notes_on_the_results": {"notes": ["Without the coupling, neither edge is a threefold level that lies clear of the other bands, so no split-off energy is given."]}, "run_times": {"this_property": ["r²SCAN single point, 2 runs (10 atoms): 15 s (48 k-points) and 20 s (150 k-points) on 4 vCPUs (Intel Xeon).", "r²SCAN single point with band energies, 2 runs (10 atoms, 48 k-points): 11 s (bands at 21 k-points) and 21 s (bands at 41 k-points) on 4 vCPUs (Intel Xeon).", "r²SCAN+SOC single point with band energies (10 atoms, 48 k-points, with a search for the band edges over many further k-points): 11 s on 16 vCPUs (Intel Xeon).", "Together these used 7.4 vCPU-minutes."]}}